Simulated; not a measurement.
{"formula": "TlOs(PO4)2", "space_group": "P-3", "property": "Bader charges", "method": {"name": "r²SCAN, with Bader's analysis of the density", "program": "our DFT code", "known_error": "In our tests on over 100 crystals, our DFT code's and VASP's mean charges of an element differed by 0.01 e in the median, and by about 0.3 e at most, in perchlorates, where our DFT code's match a calculation with all the electrons."}, "notes": ["Sites are numbered by element in the order of the structure's list, and are given only where an element's atoms differ by 0.05 e or more.", "A Bader charge is not an oxidation state: in a salt it's usually smaller, and in an alloy it also counts how the atoms share the space.", "Our own script averages the atoms' charges, and gives any maximum of the density on a bond between two like atoms of a non-metal or metalloid to those atoms.", "The values leave out spin–orbit coupling.", "The remaining notes are on the crystal's structure and ground state.", "With spin–orbit coupling a gap in r²SCAN is usually too narrow, so it needn't be nearer the real one than the gap without.", "The magnetic orders were compared without spin–orbit coupling, which is strong on Os, and can change which is lowest.", "r²SCAN can choose the wrong magnetic order, or give one to a crystal that really has none."], "caution": "The crystal's structure or ground state is in some doubt; see the notes after the results.", "values": {"mean_charges_e": {"Tl": 0.88, "Os": 2.54, "P": 3.87, "O": -1.4}, "charges_of_unlike_sites_e": {"O1": -1.51, "O2": -1.36}, "mean_basin_volumes_Å3": {"Tl": 31.7, "Os": 10.4, "P": 2.9, "O": 15.3}}, "structure": {"cell": {"a": 4.823, "c": 8.65}, "sites": [["Tl", "1a", 0, 0, 0], ["Os", "1b", 0, 0, 0.5], ["P", "2d", "1/3", "2/3", 0.3009], ["O", "2d", "1/3", "2/3", 0.1294], ["O", "6g", 0.0544, 0.3487, 0.3678]], "relaxed_in": "r²SCAN", "starting_structure": "a calculated one, made by putting other elements into a structure from the Materials Project or the Crystallography Open Database and relaxing it with the learned potential PET-OMat"}, "ground_state": {"method": "r²SCAN", "program": "our DFT code", "energy_above_hull_meV_per_atom": 6, "magnetic_order": "antiferromagnetic"}, "notes_on_the_results": {"notes": ["The basins leave out 2% of the cell, where the density is under 0.001 electrons per bohr³.", "The remaining notes are on the crystal's structure and ground state.", "A non-collinear magnetic order, of which none was calculated, is likely to be lower.", "In its magnetic order, a distortion shifts atoms by up to 0.01 Å, which is averaged out in the structure that is given.", "Without a U, the gap in r²SCAN of a compound with moments on an open d shell can be several times too narrow."]}, "run_times": {"this_property": ["Our DFT code, r²SCAN single point with Bader charges (24 atoms, 144 k-points, spin-polarised): 72 s on 16 vCPUs (Intel Xeon)."]}}